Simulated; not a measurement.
{"formula": "C6H8BrNO", "space_group": "P2_1/c", "property": "band gap under pressure", "method": {"name": "r²SCAN+rVV10, from cells of slightly less and more volume with the shape and atoms relaxed, at 0 K", "program": "dft", "known_error": "In our tests of r²SCAN on nine mostly stiff crystals without moments, the gap's dE/d ln V was on average 1.0 eV from the measured one and its dE/dP 7 meV per GPa, though a soft crystal's error per GPa can be many times that."}, "notes": ["Its molecules, chains or layers are only weakly bound to one another, so the modulus, and any slope per GPa, is rough.", "The remaining notes are on the crystal's structure and ground state.", "In a crystal of molecules, the gap in r²SCAN+rVV10 was typically 35 to 45% narrower than by G₀W₀ in our tests."], "structure": {"cell": {"a": 7.408, "b": 6.158, "c": 16.823, "beta": 111.46}, "sites": [["C", "4e", 0.1725, 0.1152, 0.2106], ["C", "4e", 0.1715, 0.1114, 0.2931], ["C", "4e", 0.2451, 0.2019, 0.6847], ["C", "4e", 0.2413, 0.2135, 0.8477], ["C", "4e", 0.3159, 0.0243, 0.7374], ["C", "4e", 0.3122, 0.0311, 0.8196], ["H", "4e", 0.119, 0.5204, 0.6674], ["H", "4e", 0.1171, 0.5304, 0.8152], ["H", "4e", 0.1237, 0.2291, 0.0564], ["H", "4e", 0.2406, 0.2162, 0.912], ["H", "4e", 0.2495, 0.0389, 0.5769], ["H", "4e", 0.3701, 0.2225, 0.0975], ["H", "4e", 0.3693, 0.6186, 0.2153], ["H", "4e", 0.3339, 0.6472, 0.4183], ["O", "4e", 0.3794, 0.646, 0.3699], ["N", "4e", 0.2477, 0.1974, 0.5985], ["Br", "4e", 0.2169, 0.7108, 0.5182]], "relaxed_in": "r²SCAN+rVV10", "starting_structure": "a measured one from the Crystallography Open Database"}, "values": {"gap_slope_with_pressure_meV_per_GPa": -116, "gap_slope_with_log_volume_eV": 1.92, "least_direct_gap_slope_with_log_volume_eV": 1.5, "hydrostatic_bulk_modulus_GPa": 16.6}, "ground_state": {"method": "r²SCAN+rVV10", "program": "dft", "energy_above_hull_meV_per_atom": 165, "band_gap_eV": 3.97, "magnetic_order": "none"}, "notes_on_the_results": {"notes": ["With 2% less and more volume (steps of 0.02 in ln V), and the shape and atoms relaxed, the pressure changes by +0.35 and −0.31 GPa, which is a bulk modulus of 16.6 GPa. Each 1% of volume changes a by 0.44%, b by 0.11% and c by 0.41%, and the angles too.", "The r²SCAN+rVV10 gap changes by −39 meV when squeezed and by +37 meV when stretched, so dE/d ln V is 1.92 eV and dE/dP is −115.5 meV per GPa.", "The least direct gap changes by −30 meV when squeezed and by +30 meV when stretched, so its dE/d ln V is 1.50 eV and its dE/dP is −90.5 meV per GPa."]}, "run_times": {"this_property": ["r²SCAN+rVV10 relaxation in a fixed cell, 9 runs (68 atoms, 60 k-points): from 13 s (2 steps) to 3.0 min (7 steps) on 16 vCPUs, summing to 11 min.", "r²SCAN+rVV10 single point with band energies, 3 runs (68 atoms, 18 k-points, bands at 29 k-points): 8 to 21 s each on 16 vCPUs, summing to 50 s.", "Together these used 3.3 vCPU-hours."]}}